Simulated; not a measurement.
{"material": "Ir(111) on Ni₂B(101) (CuAl₂ structure)", "family": "metal films on borides", "design": {"metal": "Ir(111)", "substrate": "Ni2B(101)"}, "interface": "Ir(111) on Ni₂B(101) (CuAl₂ structure)", "metal_structure": "fcc", "model": "A clean film on a clean face, at 0 K. It is strained to a common cell with at least six of its atoms to a layer, and never to a smaller one or a multiple of that, even where the two lattices match, so it usually meets the face at many different sites. The work of adhesion is the work to part them, or twice the metal's surface energy if that is less. The contact angle follows from it by the Young–Dupré equation.", "method": "r²SCAN+rVV10 with PAW at 450 eV, in the DFT code. The learned potential PET-MAD searched for the face's reconstruction and the film's placing, and DFT relaxed the lowest that it found, with the ceramic's lower half held and the film's outer layers rigid. There is no dipole correction. Each material's crystal and surface energy, and an insulator's band edges, were calculated once beforehand, and aren't among this design's timed runs.", "check_against_measurements": {"summary": "The work of adhesion was compared with published wetting, mostly read at second hand (Samsonov 1973, Passerone 2006 and 2007, and others). Nearly all is of liquid drops, whose works were divided by 0.78, the median ratio of the liquids' measured tensions to the calculated surface energies. On 18 pairs, changes were 1.21 J/m² off, against 1.36 for predicting none. All 18 were calculated to wet fully, though 13 were measured at over 90°, perhaps on oxidised faces. Each value is then twice the metal's surface energy, whatever the substrate. With one disputed pair, Cu on TiB₂, the method is no better than predicting no change. The height is unchecked. Those pairs are all on TiB₂, ZrB₂ and HfB₂, so the other borides are unchecked, as are films of Sb, Bi and compounds.", "properties": {"work of adhesion": {"bar": "missed, with an error in a change of 1.21 J/m² where at most 0.45 was allowed, and 55% of signs right where 80% were needed", "least_change_taken_as_resolved": "1.3 J/m²"}}}, "known_limit": "The work to part is the strained film's, while the metal's surface energy is the unstrained one. The contact angle, the cap on the work of adhesion and any interface energy therefore mix the two, and may be biased where the strain changes the film's area by over 5%, as it does in this cell. The size of that bias wasn't calculated.", "work_of_adhesion_J_per_m2": 4.82, "work_to_part_J_per_m2": 4.82, "work_to_part_before_sides_relax_J_per_m2": 5.28, "work_to_part_by_PET_MAD_J_per_m2": 4.02, "given_back_as_sides_relax_J_per_m2": {"film": 0.22, "ceramic": 0.24}, "contact_angle_degrees": 49, "metal_surface_energy_J_per_m2": 2.91, "ceramic_surface_energy_mean_of_both_faces_J_per_m2": 2.85, "first_layer_above_highest_ceramic_atom_angstrom": 1.65, "first_layer_to_nearest_ceramic_atom": {"Ir–Ni": {"least_angstrom": 2.41, "mean_angstrom": 2.49, "film_atoms": 7, "film_atoms_near_the_least": 7, "near_means_within_angstrom": 0.35}, "Ir–B": {"least_angstrom": 2.12, "mean_angstrom": 2.48, "film_atoms": 7, "film_atoms_near_the_least": 5, "near_means_within_angstrom": 0.35}}, "in_the_top_angstrom_of_a_cell_of_the_bare_face": "2 Ni and 1 B", "area_angstrom2": 47.7, "film_principal_strains": [0.0475, 0.0223], "angle_as_laid_between_film_shortest_in_plane_bond_and_face_shortest_repeat_degrees": 23.3, "k_mesh": [5, 3, 1], "crystals": ["Ni₂B is indexed in I4/mcm, with a = 4.919 Å, c = 4.199 Å, as DFT relaxed it. It started from the Crystallography Open Database's entry 1511265, which PET-MAD relaxed first."], "structure_relaxed_by_PET_MAD": {"cell_angstrom": [[2.978, 3.915, 0.0], [-9.211, 3.915, 0.0], [0.0, 0.0, 27.825]], "elements": ["Ni", "Ni", "Ni", "B", "B", "B", "Ni", "Ni", "Ni", "Ni", "Ni", "Ni", "B", "B", "B", "Ni", "Ni", "Ni", "Ni", "Ni", "Ni", "B", "B", "B", "Ni", "Ni", "Ni", "Ni", "Ni", "Ni", "B", "B", "B", "Ni", "Ni", "Ni", "Ni", "Ni", "Ni", "B", "B", "B", "Ni", "Ni", "Ni", "Ni", "Ni", "Ni", "B", "B", "B", "Ni", "Ni", "Ni", "Ir", "Ir", "Ir", "Ir", "Ir", "Ir", "Ir", "Ir", "Ir", "Ir", "Ir", "Ir", "Ir", "Ir", "Ir", "Ir", "Ir", "Ir", "Ir", "Ir", "Ir", "Ir", "Ir", "Ir", "Ir", "Ir", "Ir", "Ir"], "positions_angstrom": [[-5.827, 3.397, 5.5], [2.299, 3.397, 5.5], [-1.764, 3.397, 5.5], [-4.889, 6.822, 5.764], [0.259, 2.906, 5.764], [-3.804, 2.906, 5.764], [-3.89, 4.948, 5.913], [-7.953, 4.948, 5.913], [0.173, 4.948, 5.913], [-1.871, 5.538, 6.981], [-5.934, 5.538, 6.981], [-0.786, 1.622, 6.981], [-5.967, 7.643, 7.244], [-0.819, 3.727, 7.244], [-4.882, 3.727, 7.244], [-6.917, 3.201, 7.56], [1.209, 3.201, 7.56], [-2.854, 3.201, 7.56], [-3.942, 5.039, 8.609], [-8.004, 5.039, 8.609], [0.121, 5.039, 8.609], [-1.905, 4.539, 8.866], [-5.968, 4.539, 8.866], [-0.82, 0.624, 8.866], [-4.941, 2.716, 9.126], [-6.026, 6.631, 9.126], [-0.878, 2.716, 9.126], [-6.992, 3.284, 10.226], [1.128, 3.288, 10.214], [-2.935, 3.276, 10.217], [-2.992, 5.369, 10.466], [-7.055, 5.379, 10.472], [-1.913, 1.475, 10.524], [-5.019, 4.883, 10.741], [0.116, 0.957, 10.734], [-0.97, 4.844, 10.738], [-5.021, 2.785, 11.784], [-6.087, 6.725, 11.807], [-0.933, 2.776, 11.865], [-4.1, 6.215, 12.141], [1.075, 2.248, 12.037], [-3.03, 2.253, 12.061], [-3.071, 4.386, 12.355], [-7.08, 4.407, 12.365], [0.98, 4.361, 12.35], [-5.082, 5.013, 13.572], [0.039, 1.061, 13.497], [-1.088, 4.895, 13.515], [-5.16, 7.097, 13.645], [-0.072, 3.194, 14.129], [-4.09, 3.151, 13.64], [-3.101, 6.556, 13.887], [-7.272, 6.537, 13.832], [-2.15, 2.484, 13.847], [-5.526, 9.715, 15.812], [-5.699, 7.015, 15.72], [-10.604, 7.622, 15.818], [-8.053, 8.52, 15.613], [-12.886, 9.104, 15.815], [-10.253, 10.35, 15.678], [-12.475, 12.112, 15.801], [-7.443, 7.145, 17.946], [-4.86, 8.265, 17.973], [-9.609, 8.837, 17.967], [-7.069, 9.954, 17.97], [-11.845, 10.501, 17.941], [-9.271, 11.582, 17.967], [-14.43, 9.412, 17.959], [-6.45, 8.448, 20.111], [-6.836, 5.651, 20.111], [-8.657, 10.126, 20.111], [-9.042, 7.329, 20.111], [-10.863, 11.804, 20.111], [-11.249, 9.007, 20.111], [-13.455, 10.685, 20.111], [-5.458, 9.753, 22.325], [-5.844, 6.956, 22.325], [-10.642, 7.515, 22.325], [-8.05, 8.634, 22.325], [-12.848, 9.193, 22.325], [-10.256, 10.312, 22.325], [-12.462, 11.99, 22.325]]}, "structure_relaxed_by_DFT": {"cell_angstrom": [[2.978, 3.915, 0.0], [-9.211, 3.915, 0.0], [0.0, 0.0, 27.825]], "elements": ["Ni", "Ni", "Ni", "B", "B", "B", "Ni", "Ni", "Ni", "Ni", "Ni", "Ni", "B", "B", "B", "Ni", "Ni", "Ni", "Ni", "Ni", "Ni", "B", "B", "B", "Ni", "Ni", "Ni", "Ni", "Ni", "Ni", "B", "B", "B", "Ni", "Ni", "Ni", "Ni", "Ni", "Ni", "B", "B", "B", "Ni", "Ni", "Ni", "Ni", "Ni", "Ni", "B", "B", "B", "Ni", "Ni", "Ni", "Ir", "Ir", "Ir", "Ir", "Ir", "Ir", "Ir", "Ir", "Ir", "Ir", "Ir", "Ir", "Ir", "Ir", "Ir", "Ir", "Ir", "Ir", "Ir", "Ir", "Ir", "Ir", "Ir", "Ir", "Ir", "Ir", "Ir", "Ir"], "positions_angstrom": [[-5.827, 3.397, 5.5], [2.299, 3.397, 5.5], [-1.764, 3.397, 5.5], [-4.889, 6.822, 5.764], [0.259, 2.906, 5.764], [-3.804, 2.906, 5.764], [-3.89, 4.948, 5.913], [-7.953, 4.948, 5.913], [0.173, 4.948, 5.913], [-1.871, 5.538, 6.981], [-5.934, 5.538, 6.981], [-0.786, 1.622, 6.981], [-5.967, 7.643, 7.244], [-0.819, 3.727, 7.244], [-4.882, 3.727, 7.244], [-6.917, 3.201, 7.56], [1.209, 3.201, 7.56], [-2.854, 3.201, 7.56], [-3.942, 5.039, 8.609], [-8.004, 5.039, 8.609], [0.121, 5.039, 8.609], [-1.905, 4.539, 8.866], [-5.968, 4.539, 8.866], [-0.82, 0.624, 8.866], [-4.941, 2.716, 9.126], [-6.026, 6.631, 9.126], [-0.878, 2.716, 9.126], [-6.994, 3.272, 10.209], [1.127, 3.283, 10.206], [-2.935, 3.264, 10.2], [-2.987, 5.359, 10.447], [-7.052, 5.366, 10.454], [-1.905, 1.456, 10.501], [-5.014, 4.862, 10.733], [0.12, 0.944, 10.73], [-0.961, 4.832, 10.733], [-5.015, 2.768, 11.774], [-6.089, 6.709, 11.775], [-0.926, 2.766, 11.836], [-4.082, 6.202, 12.093], [1.081, 2.236, 12.02], [-3.004, 2.238, 12.028], [-3.034, 4.368, 12.319], [-7.08, 4.388, 12.33], [1.005, 4.33, 12.359], [-5.05, 4.962, 13.484], [0.048, 1.022, 13.495], [-1.066, 4.914, 13.473], [-5.147, 7.037, 13.581], [-0.038, 3.203, 14.042], [-4.066, 3.136, 13.588], [-3.112, 6.573, 13.876], [-7.24, 6.459, 13.818], [-2.109, 2.478, 13.816], [-5.564, 9.738, 15.77], [-5.664, 7.076, 15.654], [-10.614, 7.652, 15.762], [-8.062, 8.525, 15.58], [-12.903, 9.114, 15.765], [-10.243, 10.358, 15.618], [-12.472, 12.22, 15.715], [-7.445, 7.161, 17.878], [-4.842, 8.301, 17.899], [-9.59, 8.869, 17.887], [-7.073, 9.992, 17.908], [-11.858, 10.54, 17.853], [-9.264, 11.61, 17.884], [-14.424, 9.451, 17.88], [-6.45, 8.474, 20.023], [-6.835, 5.678, 20.023], [-8.656, 10.152, 20.023], [-9.042, 7.356, 20.023], [-10.862, 11.83, 20.023], [-11.248, 9.034, 20.023], [-13.454, 10.712, 20.023], [-5.457, 9.779, 22.237], [-5.843, 6.983, 22.237], [-10.641, 7.542, 22.237], [-8.049, 8.661, 22.237], [-12.847, 9.22, 22.237], [-10.255, 10.339, 22.237], [-12.462, 12.017, 22.237]]}, "notes_on_the_results": {"warnings": ["The ceramic's top, from which the height is taken, is at its highest B, and 0.20 Å above the bare face's. Of the atoms in its outer 1 Å, 1 of 3 B has risen by 0.47 Å. The rest have kept their heights within 0.1 Å."]}, "run_times": ["search of a film's placings with PET-MAD (82 atoms): 52 s on 16 vCPUs (AMD EPYC).", "r²SCAN+rVV10 relaxation of a slab, 5 runs (28 to 82 atoms): 43 to 253 s each on 16 vCPUs (AMD EPYC)."]}